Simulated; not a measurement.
{"formula": "Zr2Ag3In3", "space_group": "Pmmm", "property": "electric field gradients and quadrupole couplings", "method": {"name": "r²SCAN", "program": "dft", "known_error": "In our tests on 74 crystals, 83 quadrupole couplings of various elements lay typically 10% from the measured ones, and within 25% four times in five, though small ones can be far off."}, "notes": ["The gradients are for atoms at rest. Vzz is the tensor's principal value of largest size. A coupling is the size of eQVzz/h, for the isotope's tabulated quadrupole moment Q (Stone, IAEA, INDC(NDS)-0833, 2021). A site's number counts its element's sites in the structure's order.", "Spin–orbit coupling is left out, which can move the gradients at and beside In. In our tests it moved some heavy elements' by next to nothing, and Bi's in Bi₂Se₃ by over half."], "caution": "Some of these results are doubtful; see the notes after them.", "values": {"sites": {"Zr": {"Vzz_1e21_V_per_m2": 2.09, "asymmetry": 0.79, "isotope": "91Zr", "quadrupole_coupling_size_MHz": 8.91, "highest_NQR_line_MHz": 2.44}, "Ag1": {"Vzz_1e21_V_per_m2": -3.88, "asymmetry": 0.13}, "Ag2": {"Vzz_1e21_V_per_m2": 5.57, "asymmetry": 0.12}, "In1": {"Vzz_1e21_V_per_m2": 15.8, "asymmetry": 0.18, "Vzz_axis": "along b", "isotope": "115In", "quadrupole_coupling_size_MHz": 296, "highest_NQR_line_MHz": 49.1}, "In2": {"Vzz_1e21_V_per_m2": 16.8, "asymmetry": 0.04, "Vzz_axis": "along b", "isotope": "115In", "quadrupole_coupling_size_MHz": 313, "highest_NQR_line_MHz": 52.1}, "In3": {"Vzz_1e21_V_per_m2": 16.8, "asymmetry": 0.03, "Vzz_axis": "along a", "isotope": "115In", "quadrupole_coupling_size_MHz": 314, "highest_NQR_line_MHz": 52.4}}}, "structure": {"cell": {"a": 4.408, "b": 4.481, "c": 8.264}, "sites": [["Zr", "2q", 0, 0, 0.2505], ["Ag", "1e", 0, 0.5, 0], ["Ag", "2t", 0.5, 0.5, 0.2413], ["In", "1b", 0.5, 0, 0], ["In", "1d", 0.5, 0, 0.5], ["In", "1g", 0, 0.5, 0.5]], "relaxed_in": "r²SCAN", "starting_structure": "a calculated one from the Alexandria database"}, "ground_state": {"method": "r²SCAN", "program": "dft", "energy_above_hull_meV_per_atom": 70, "magnetic_order": "none"}, "notes_on_the_results": {"notes": ["By Löwdin's projections, In1's p orbital along the axis of Vzz holds 0.77 electrons, and the two across it 0.93 each on average; In2's p orbital along the axis of Vzz holds 0.64 electrons, and the two across it 0.85 each on average; In3's p orbital along the axis of Vzz holds 0.64 electrons, and the two across it 0.89 each on average. These counts move charge from anions to cations, so they compare only between sites with like neighbours, and to about 0.03 electron. In our tests such counts followed large changes of a gradient, but not always those of about 10%.", "At Zr, Ag1 and Ag2, a coarser mesh of k-points may change the gradient by up to a quarter, or by 0.04 × 10²¹ V/m² where it is small."]}, "run_times": {"this_property": ["r²SCAN single point with electric field gradients, 2 runs (8 atoms): 12 s (1,188 k-points) and 21 s (2,366 k-points) on 16 vCPUs (AMD EPYC).", "r²SCAN single point (8 atoms, 540 k-points): 27 s on 4 vCPUs (AMD EPYC).", "Together these used 11 vCPU-minutes."]}}